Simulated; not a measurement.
{"title": "The residual resistivity of W (bcc) with H between the sites, 12.0 for each 100 of all its sites", "composition, at.%": {"W": 89.3, "H": 10.7}, "the perfect crystal": "W (bcc), Im-3m (229)", "series": ["The residual resistivity of W (bcc) with H between the sites", "The residual resistivity of W (bcc) with defects, about 12 for each 100 of all the crystal's sites", "The residual resistivity of conductors with H between the sites, about 12 for each 100 of all the crystal's sites"], "method": "The Kubo–Greenwood formula, summed by our own script on the levels and velocities of plane-wave PAW DFT in VASP 6.6.1, in r²SCAN, PBEsol and LDA, all on structures that PBEsol relaxed at 400 eV on 2×2×2 k-points. Each method has one self-consistent run on each cell, on 8 other inequivalent k-points, at 400 eV, with a Gaussian smearing of 0.1 eV and the PBE PAW datasets H and W. The runs have no spin, and no moments were tried. A periodic cell conducts perfectly by itself, so each one's conductivity, as a mean over directions, was summed with an added scattering rate η of 0.1 to 0.5 eV (a Lorentzian's half width), and fitted to 1/(ρ + aη) + cη. The result is the cells' mean ρ, and the extrapolation is our own. The atoms are at rest, so it leaves out phonons, as well as grain boundaries, surfaces, spin–orbit coupling and localisation beyond the cell.", "structures found by": "Three supercells of different shapes each had 200 W sites. In each, 24 H atoms were put at random, but at least 2.1 Å apart, on images of one place. That place is the lowest that the learned potential PET-MAD found for a lone one, by relaxing it from 3 holes and points between neighbours. Each cell was shaken and relaxed on PET-MAD, and PBEsol then relaxed its atoms and its cell. The disorder is frozen in, and wasn't annealed. We didn't calculate whether the crystal would hold so much, or would hold it in this form, so a real film may instead have other defects, clusters or a second phase.", "our tests": "We compared about 680 of our results with about 3 defects for each 100 sites, in PBEsol, with the dilute limit by another method and program, which they needn't match exactly. In hosts with ample carriers, about 530 defects with no spin gave a median of 0.99 times that limit, with four fifths between 0.78 and 1.22 times, and all between 0.3 and 2.5. Another 70 weak scatterers, whose limit is under 5 µΩ·cm, gave 0.8 to 2.3 times, and 34 that were run with spin 0.2 to 1.9. In semimetals and other hosts with few carriers, 46 gave 0.1 to 3.3 times. That leaves out the cases that we call unresolved and ten whose guests lay in another place, and no larger amount was compared. The functionals share these errors, so their spread is no bound on them.", "lab check": "This method narrowly passed its lab check on crystals. r²SCAN (or PBEsol, for three with moments) was off by a factor of 1.32 on average, where our limit for passing is 1.35, against the measured residual resistivities of 21 crystals with 2 to 26% of vacancies or solutes. It gave 0.6 to 1.3 times the measured value, but 3.5 times for one nitride whose perfect crystal is unstable. It put in the right order all ten pairs that differ only in amount, and whose measured values differ by over 20%. None had interstitials or exchanged atoms, and none was of NiAl, TiN, Ru, Mo, Rh or Ir.", "results": {"r²SCAN": {"the residual resistivity, in µΩ·cm": 8.5, "the same from each cell alone, µΩ·cm": [9.4, 7.4, 8.8], "the same from η of 0.2 to 0.6 eV, µΩ·cm": 9.6, "the same for the perfect crystal, which should give zero, µΩ·cm": 0.1, "states at the Fermi level, per eV and atom": 0.48, "the perfect crystal's states there": 0.4}, "PBEsol": {"the residual resistivity, in µΩ·cm": 8.6, "the same from each cell alone, µΩ·cm": [9.7, 6.9, 9.2], "the same from η of 0.2 to 0.6 eV, µΩ·cm": 9.7, "the same for the perfect crystal, which should give zero, µΩ·cm": 0.1, "states at the Fermi level, per eV and atom": 0.52, "the perfect crystal's states there": 0.44}, "LDA": {"the residual resistivity, in µΩ·cm": 8.6, "the same from each cell alone, µΩ·cm": [9.9, 7.0, 9.1], "the same from η of 0.2 to 0.6 eV, µΩ·cm": 9.7, "the same for the perfect crystal, which should give zero, µΩ·cm": 0.1, "states at the Fermi level, per eV and atom": 0.53, "the perfect crystal's states there": 0.45}}, "the methods' range, as % of their mean": 1, "the resistivity over the number of defects for each 100 of all the sites, µΩ·cm": {"r²SCAN": 0.71, "PBEsol": 0.72, "LDA": 0.72}, "each element's rough share of the states at the Fermi level within the atoms' spheres, in r²SCAN, %": {"W": 100, "H": 0}, "the relaxed cells, in PBEsol": {"density, g/cm³": 19.2, "the perfect crystal's density, g/cm³": 19.7, "swelling over the perfect crystal with as many sites, % by volume (unsure by 0.5 points or more)": 2.2, "a guest's mean number of host atoms within 1.25 times its distance from the second nearest": {"W": 4.0}, "the largest principal strain of any cell against the perfect crystal, at equal volumes, % (unsure by up to 2 points)": 0.1, "rms move of the atoms from their sites, Å": 0.06, "shortest and typical distance from an atom of the first element to the nearest of the second, Å": {"H–H": [2.18, 2.97], "H–W": [1.81, 1.83], "W–W": [2.62, 2.69]}}, "the first cell": {"vectors, Å": [[-3.169, -6.324, -12.66], [3.171, -12.652, 6.331], [-14.27, -1.581, 4.75]], "atoms, Å": [["H", -12.7, -18.22, -1.57], ["H", -0.02, -8.68, 1.61], ["H", -12.69, -11.05, -4.03], ["H", -10.29, -9.49, -7.91], ["H", -9.5, -11.08, 2.35], ["H", -10.17, -15.79, -1.58], ["H", -9.5, -7.89, 0.83], ["H", -11.1, -13.35, -3.19], ["H", -5.56, -12.66, 1.6], ["H", -9.5, -11.08, -2.29], ["H", -11.89, -6.32, -1.59], ["H", -8.67, -11.1, -0.02], ["H", -7.9, -16.64, -3.16], ["H", -1.6, -3.15, -2.38], ["H", -13.51, -12.67, 1.62], ["H", -7.93, -13.44, 9.5], ["H", -2.37, -12.66, -1.59], ["H", -3.18, -4.75, -8.67], ["H", -7.92, -7.05, 3.17], ["H", -6.34, -8.64, 4.75], ["H", -11.09, -15.07, 3.16], ["H", -2.4, -6.31, -4.75], ["H", -11.92, -9.5, 1.59], ["H", -1.56, -8.69, 3.15], ["W", -9.45, -18.94, -3.17], ["W", -7.89, -17.44, -4.82], ["W", -6.32, -15.82, -6.34], ["W", -6.32, -18.99, -3.17], ["W", -4.75, -17.4, -4.75], ["W", -3.17, -15.82, -6.33], ["W", -1.6, -14.22, -7.91], ["W", -1.61, -17.41, -4.75], ["W", -14.29, -14.23, -4.75], ["W", -12.72, -12.64, -6.33], ["W", -14.34, -17.36, -1.58], ["W", -12.71, -15.82, -3.19], ["W", -11.12, -14.24, -4.82], ["W", -9.48, -12.63, -6.33], ["W", -7.9, -11.04, -7.91], ["W", -6.34, -9.48, -9.5], ["W", -4.77, -7.91, -11.08], ["W", -12.69, -19.02, 0.08], ["W", -11.06, -17.4, -1.57], ["W", -9.52, -15.78, -3.28], ["W", -7.88, -14.22, -4.79], ["W", -6.32, -12.63, -6.33], ["W", -4.76, -11.05, -7.92], ["W", -3.19, -9.49, -9.5], ["W", -7.9, -17.43, -1.5], ["W", -6.27, -15.79, -3.17], ["W", -4.75, -14.23, -4.77], ["W", -3.17, -12.64, -6.33], ["W", -1.62, -11.07, -7.91], ["W", -4.76, -17.4, -1.58], ["W", -3.18, -15.82, -3.18], ["W", -1.62, -14.24, -4.76], ["W", -0.02, -15.78, -3.2], ["W", -15.88, -9.49, -6.33], ["W", -14.26, -7.94, -7.84], ["W", -14.37, -11.06, -4.78], ["W", -12.69, -9.48, -6.32], ["W", -11.13, -7.85, -7.91], ["W", -14.3, -14.25, -1.58], ["W", -12.81, -12.68, -3.16], ["W", -11.02, -11.07, -4.79], ["W", -9.46, -9.48, -6.27], ["W", -7.92, -7.89, -7.91], ["W", -6.35, -6.33, -9.5], ["W", -12.7, -15.82, 0.01], ["W", -11.14, -14.22, -1.54], ["W", -9.4, -12.68, -3.2], ["W", -7.87, -11.06, -4.77], ["W", -6.33, -9.47, -6.34], ["W", -4.78, -7.91, -7.92], ["W", -3.2, -6.39, -9.52], ["W", -11.11, -17.4, 1.58], ["W", -9.45, -15.83, 0.1], ["W", -7.89, -14.24, -1.59], ["W", -6.3, -12.66, -3.2], ["W", -4.75, -11.05, -4.76], ["W", -3.19, -9.48, -6.34], ["W", -1.6, -7.9, -7.91], ["W", -7.89, -17.41, 1.6], ["W", -6.32, -15.83, 0.01], ["W", -4.74, -14.25, -1.59], ["W", -3.2, -12.65, -3.23], ["W", -1.6, -11.07, -4.76], ["W", -3.18, -15.83, 0.01], ["W", -1.58, -14.32, -1.57], ["W", -0.04, -12.73, -3.17], ["W", -0.01, -15.83, 0.02], ["W", -14.28, -7.92, -4.75], ["W", -12.68, -6.33, -6.3], ["W", -14.32, -11.07, -1.58], ["W", -12.7, -9.43, -3.15], ["W", -11.09, -7.91, -4.75], ["W", -9.5, -6.34, -6.32], ["W", -12.72, -12.66, -0.06], ["W", -11.2, -11.09, -1.58], ["W", -9.49, -9.45, -3.19], ["W", -7.9, -7.89, -4.74], ["W", -6.36, -6.33, -6.32], ["W", -4.84, -4.75, -7.89], ["W", -12.75, -15.86, 3.18], ["W", -11.11, -14.22, 1.53], ["W", -9.52, -12.74, -0.01], ["W", -7.76, -11.07, -1.64], ["W", -6.31, -9.47, -3.18], ["W", -4.76, -7.9, -4.75], ["W", -3.22, -6.33, -6.39], ["W", -9.43, -15.85, 3.17], ["W", -7.91, -14.24, 1.6], ["W", -6.33, -12.68, -0.07], ["W", -4.72, -11.06, -1.59], ["W", -3.17, -9.48, -3.17], ["W", -1.57, -7.95, -4.75], ["W", -6.31, -15.82, 3.17], ["W", -4.72, -14.3, 1.6], ["W", -3.18, -12.66, 0.05], ["W", -1.57, -11.01, -1.58], ["W", -0.04, -9.43, -3.16], ["W", -1.59, -14.23, 1.59], ["W", -0.01, -12.67, 0.02], ["W", 1.57, -14.23, 1.58], ["W", -15.8, -6.32, -3.12], ["W", -14.29, -7.91, -1.58], ["W", -12.72, -6.32, -3.23], ["W", -12.74, -9.47, -0.06], ["W", -11.07, -7.96, -1.59], ["W", -9.49, -6.33, -3.17], ["W", -7.92, -4.75, -4.74], ["W", -12.66, -12.67, 3.25], ["W", -11.16, -11.15, 1.55], ["W", -9.54, -9.49, -0.04], ["W", -7.89, -7.91, -1.59], ["W", -6.34, -6.32, -3.16], ["W", -4.78, -4.74, -4.75], ["W", -11.1, -14.22, 4.82], ["W", -9.49, -12.72, 3.21], ["W", -7.8, -11.07, 1.62], ["W", -6.3, -9.48, -0.02], ["W", -4.75, -7.9, -1.58], ["W", -3.21, -6.32, -3.11], ["W", -1.56, -4.68, -4.74], ["W", -9.5, -15.82, 6.33], ["W", -7.91, -14.24, 4.77], ["W", -6.35, -12.68, 3.26], ["W", -4.71, -11.02, 1.58], ["W", -3.17, -9.48, -0.01], ["W", -1.6, -7.89, -1.57], ["W", -4.74, -14.25, 4.76], ["W", -3.16, -12.67, 3.18], ["W", -1.59, -11.09, 1.58], ["W", -0.01, -9.52, -0.03], ["W", -1.58, -14.23, 4.75], ["W", -0.01, -12.67, 3.17], ["W", -12.68, -12.67, 6.35], ["W", -14.27, -4.73, -1.57], ["W", -14.29, -7.89, 1.61], ["W", -12.72, -6.32, 0.05], ["W", -11.05, -4.69, -1.58], ["W", -12.72, -9.48, 3.25], ["W", -11.16, -7.83, 1.62], ["W", -9.49, -6.25, -0.02], ["W", -7.9, -4.74, -1.58], ["W", -6.34, -3.17, -3.15], ["W", -11.1, -11.07, 4.76], ["W", -9.52, -9.45, 3.21], ["W", -7.82, -7.94, 1.56], ["W", -6.33, -6.31, 0.0], ["W", -4.77, -4.73, -1.57], ["W", -3.24, -3.16, -3.19], ["W", -11.1, -14.25, 7.91], ["W", -9.51, -12.65, 6.34], ["W", -7.93, -11.08, 4.77], ["W", -6.31, -9.53, 3.14], ["W", -4.74, -7.89, 1.58], ["W", -3.19, -6.31, 0.0], ["W", -1.6, -4.78, -1.55], ["W", -7.92, -14.27, 7.86], ["W", -6.34, -12.67, 6.34], ["W", -4.74, -11.09, 4.75], ["W", -3.21, -9.52, 3.18], ["W", -1.66, -7.83, 1.52], ["W", -0.01, -6.3, 0.01], ["W", -3.16, -12.67, 6.33], ["W", -1.58, -11.09, 4.76], ["W", 0.06, -9.57, 3.23], ["W", -0.01, -12.65, 6.34], ["W", 1.59, -11.08, 4.76], ["W", -14.21, -4.72, 1.58], ["W", -12.71, -6.3, 3.19], ["W", -11.1, -4.72, 1.59], ["W", -9.48, -3.16, 0.0], ["W", -12.64, -9.45, 6.34], ["W", -11.11, -7.88, 4.76], ["W", -9.6, -6.26, 3.18], ["W", -7.92, -4.74, 1.58], ["W", -6.34, -3.16, 0.0], ["W", -11.12, -11.07, 7.91], ["W", -9.53, -9.5, 6.34], ["W", -8.0, -7.89, 4.81], ["W", -6.25, -6.27, 3.17], ["W", -4.75, -4.73, 1.57], ["W", -3.18, -3.15, 0.0], ["W", -1.59, -1.51, -1.55], ["W", -9.59, -12.65, 9.42], ["W", -7.94, -11.07, 7.9], ["W", -6.33, -9.53, 6.37], ["W", -4.67, -7.86, 4.75], ["W", -3.17, -6.29, 3.17], ["W", -1.6, -4.73, 1.58], ["W", -0.01, -3.15, 0.01], ["W", -1.58, -7.86, 4.8], ["W", 0.0, -6.3, 3.17], ["W", -12.69, -3.16, 3.17], ["W", -12.71, -6.32, 6.33], ["W", -11.12, -4.72, 4.75], ["W", -9.51, -3.15, 3.16], ["W", -7.92, -1.59, 1.58], ["W", -7.96, -4.79, 4.76], ["W", -6.3, -3.15, 3.11], ["W", -4.75, -1.58, 1.57], ["W", -3.18, -6.33, -12.65]]}, "run_times": ["relaxations with the learned potential PET-MAD, and not DFT, 5 runs (55 to 224 atoms): 19 to 36 s each on 4 vCPUs (AMD EPYC, Intel Xeon).", "PBEsol relaxation, in VASP, 4 runs (200 to 224 atoms): 775 to 3,306 s each on 32 vCPUs (AMD EPYC).", "r²SCAN single point with optical matrix elements, in VASP, 6 runs (200 to 224 atoms): 2,029 to 4,541 s each on 32 vCPUs (AMD EPYC, Intel Xeon).", "PBEsol single point with optical matrix elements, in VASP, 6 runs (200 to 224 atoms): 1,462 to 3,329 s each on 32 vCPUs (AMD EPYC, Intel Xeon).", "LDA single point with optical matrix elements, in VASP, 6 runs (200 to 224 atoms): 1,051 to 2,995 s each on 32 vCPUs (AMD EPYC, Intel Xeon)."]}